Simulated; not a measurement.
{"formula": "Cs3Tl3PbBr8", "space_group": "R-3m", "property": "refractive index and optical absorption", "method": {"name": "r²SCAN with spin–orbit coupling, by independent particles, with the shift that would give HSE06's gap without the coupling, and without excitons, local fields or phonons", "program": "dft", "known_error": "In our tests it missed 15 measured gaps of compounds of Tl, Pb or Bi by 0.4 eV on average, mostly too low, and eight refractive indices were 4% too high."}, "notes": ["Each transition is smeared by 0.1 eV, which limits how well an onset is placed.", "In our tests on five halides of Tl or Pb, HSE06's gap with the coupling was 0.4 to 1.0 eV narrower than the measured one.", "The remaining notes are on the crystal's structure and ground state.", "Without spin–orbit coupling, the gap in r²SCAN+rVV10 of a halide of Tl or Pb is typically about 10% too narrow.", "With spin–orbit coupling a gap in r²SCAN+rVV10 is usually too narrow, so it needn't be nearer the real one than the gap without."], "values": {"refractive_index_at_long_wavelengths": 1.89, "electronic_permittivity": 3.56, "refractive_index_at_589_nm": 1.96, "refractive_index_at_589_nm_by_polarisation": {"across c": 1.97, "along c": 1.94}, "birefringence_at_long_wavelengths": 0.017, "birefringence_at_589_nm": 0.023, "abbe_number": 16, "onset_of_direct_absorption_at_1_per_μm_eV": 3.81, "onset_above_band_gap_eV": 0.22, "onset_of_direct_absorption_at_10_per_μm_eV": 4.0, "direct_absorption_at_589_nm_per_μm": 0, "efficiency_of_an_ideal_solar_cell_0.5_μm_thick_by_direct_absorption_percent": 0.3}, "structure": {"cell": {"a": 9.449, "c": 25.011}, "sites": [["Cs", "9d", 0.5, 0, 0.5], ["Tl", "9e", 0.5, 0, 0], ["Pb", "3a", 0, 0, 0], ["Br", "6c", 0, 0, 0.2578], ["Br", "18h", 0.1529, 0.8471, 0.0698]], "relaxed_in": "r²SCAN+rVV10", "starting_structure": "a calculated one from the Alexandria database"}, "ground_state": {"method": "r²SCAN+rVV10", "program": "dft", "energy_above_hull_meV_per_atom": 57, "magnetic_order": "none"}, "notes_on_the_results": {"notes": ["Every transition is moved up by 0.43 eV, which without the coupling would make the least direct gap 4.04 eV, as in HSE06. The coupling narrows r²SCAN's least direct gap by 0.39 eV, to 3.22 eV, which the shift makes 3.66 eV. It narrows r²SCAN's band gap by 0.36 eV, and the same change turns the 3.95 eV in HSE06 into 3.59 eV.", "The polarisations' onsets lie close together: their spread, from where one reaches 1 per μm to where all do, is 0.04 eV.", "Up to 11 eV, the mean ε₂, smoothed by 0.1 eV, has 5 peaks, of which the lowest in energy and the most prominent are 1.7 at 4.1 eV, 4.5 at 4.9 eV, 6.1 at 5.7 eV and 5.6 at 6.6 eV.", "Without the coupling, by the same functional and shift, absorption would reach 1 per μm at 4.33 eV, which is 0.38 eV above its band gap of 3.95 eV; the spread between polarisations would be 0.36 eV; the index at 589 nm would be 1.92; the Abbe number would be 20.2; a film's efficiency would be 0.0%."]}, "run_times": {"this_property": ["r²SCAN single point, 2 runs (15 atoms): 8 s (16 k-points) and 16 s (4×4×4 k-mesh) on 4 vCPUs (Intel Xeon).", "r²SCAN single point with band energies (15 atoms, 16 k-points, bands at 26 k-points): 11 s on 16 vCPUs (Intel Xeon).", "r²SCAN single point with band energies (15 atoms, 16 k-points, bands at 16 k-points): 41 s on 4 vCPUs (Intel Xeon).", "HSE06 single point (15 atoms, 2×2×2 k-mesh): 14 s on 16 vCPUs (Intel Xeon).", "r²SCAN+SOC single point with band energies (15 atoms, 16 k-points, with a search for the band edges over many further k-points): 18 s on 16 vCPUs (Intel Xeon).", "r²SCAN+SOC single point with independent-particle optics (15 atoms, 3×3×3 k-mesh, 9×9×9 k-mesh for the optics, 350 bands): 9.9 min on 16 vCPUs (Intel Xeon).", "r²SCAN single point with independent-particle optics (15 atoms, 3×3×3 k-mesh, 9×9×9 k-mesh for the optics, 175 bands): 73 s on 16 vCPUs (Intel Xeon).", "r²SCAN single point with independent-particle optics (15 atoms, 3×3×3 k-mesh, 175 bands, k·p interpolation between the k-points): 1.9 min on 4 vCPUs (Intel Xeon).", "Together these used 3.4 vCPU-hours."]}}